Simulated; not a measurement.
{"formula": "BPO4", "space_group": "I-4", "property": "doping limits", "method": {"name": "r²SCAN supercells of the charged native defects, at one k-point, corrected for their size, and set against HSE06's band edges", "program": "VASP 6.6.1, with our DFT code for the band edges and the permittivity, and pydefect 0.10.1 for the correction", "known_error": "Where two crystals' limits differed by 0.75 eV or more, the one with the lower value had reached the higher measured carrier density in 26 of 26 p-type pairs, mostly against three oxides, and 36 of 47 n-type ones, and in wide gaps the limits can be too hopeful by 0.7 eV or more."}, "notes": ["The limits are from vacancies of B, P and O; interstitial B, P and O; the antisites O on B, O on P, B on O, P on O, P on B and B on P. Net charges are in brackets, with any spin. With its electrons paired, each is taken at its usual charges, or, if it has none, at growing charges of both signs, up to one that is too great for it, and beyond 4 only as far as its ions' full charges lead. Unpaired electrons are tried where one of those states has a level for them. A listed state needn't be the defect's stable one anywhere in the gap, and at a high charge may include carriers that the host traps beside it. The supercell has 78 atoms, and its images lie 9.7 Å apart. There, at one mean-value k-point, away from Γ, VASP relaxed 92 defect structures with PBEsol, and then, with r²SCAN, each defect's best at each charge that it held. A relaxation stops, often at its first step in the second functional, once it is predicted to gain under 4 meV more in the first or 8 meV in the second, and that gain is counted. One that runs out of steps may have up to 50 meV left. The size correction (after Kumagai and Oba) uses a static permittivity of 4.6 to 5.1 by axis.", "A limit is the Fermi level at which the first of these native defects costs nothing, and says nothing of whether a dopant dissolves or is shallow.", "The remaining notes are on the crystal's structure and ground state.", "The gap in r²SCAN is typically 20 to 30% too narrow, by our tests."], "caution": "Some of these results are doubtful; see the notes after them.", "values": {"host_band_gap_eV": 9.52, "p_type_limit_above_valence_band_eV": 1.36, "n_type_limit_below_conduction_band_eV": 2.4, "growth_for_these_limits": "the best for each doping", "are_only_lower_bounds": true}, "structure": {"cell": {"a": 4.351, "c": 6.66}, "sites": [["B", "2a", 0, 0, 0], ["P", "2c", 0, 0.5, 0.25], ["O", "8g", 0.1387, 0.2414, 0.1231]], "relaxed_in": "r²SCAN", "starting_structure": "a measured one from the Crystallography Open Database"}, "ground_state": {"method": "r²SCAN", "program": "our DFT code", "energy_above_hull_meV_per_atom": 0, "magnetic_order": "none"}, "notes_on_the_results": {"notes": ["Aligned by the mean electrostatic potential, HSE06's valence-band top lies 0.91 eV below r²SCAN's, and its conduction-band bottom 0.36 eV above r²SCAN's, whose gap is 8.25 eV with the supercell's settings. The chemical potentials are bounded by the crystal's competing phases, calculated in our DFT code with r²SCAN at 0 K, and by O₂ at 1000 K and 1 bar, with free energies from CODATA and the NIST-JANAF tables. Any lower form of its own formula is ignored.", "p-type limit: 1.36 eV, counted from the valence-band top into the gap. With the Fermi level there, P on B (2+) costs nothing. This is in the growth that favours p-type doping most, with chemical potentials, counted from the elements at 0 K, of −4.71 eV for B, −5.77 eV for P and −1.10 eV for O, in equilibrium with O₂ gas at 1000 K and 1 bar and solid B₂O₃ from the Materials Project.", "In that growth, with the Fermi level at the valence-band top, the formation energies, in the order in which the donors would pin it, are −2.72 eV for P on B (2+), −2.34 eV for interstitial B (3+), −1.45 eV for the O vacancy (2+), −0.03 eV for interstitial P (5+), 0.50 eV for B on O (5+), 1.09 eV for B on O (4+, spin 1/2), 1.40 eV for interstitial P (4+, spin 1/2), 1.08 eV for B on O (3+), 3.41 eV for P on O (5+), 3.82 eV for P on O (4+, spin 1/2), 1.20 eV for the O vacancy (+, spin 1/2), 2.93 eV for interstitial B (2+, spin 1/2), 4.68 eV for P on O (3+), 2.08 eV for P on B (+, spin 1/2), 6.79 eV for O on P (3+), 4.88 eV for B on O (2+, spin 1/2), 7.93 eV for O on B (3+), 5.93 eV for P on O (2+, spin 1/2), 6.86 eV for O on P (2+, spin 1/2), 6.89 eV for O on B (2+, spin 1/2), 7.76 eV for O on B (+), 7.92 eV for O on P (+), 8.15 eV for B on O (+) and 8.89 eV for P on O (+). Where a defect costs more at a greater charge, by these energies it never takes that charge with the Fermi level in the gap. For O on P (4+) and a lower form of B on O (5+) there is only a rough estimate from PBEsol, by which each would pin the Fermi level later. P on B (2+) has 4 O at 1.52 Å, where B had 4 O at 1.46 Å.", "n-type limit: 2.40 eV, counted from the conduction-band bottom into the gap. With the Fermi level there, the B vacancy (3−) and B on P (2−) cost nothing. This is in the growth that favours n-type doping most, with chemical potentials, counted from the elements at 0 K, of −2.41 eV for B, 0.00 eV for P and −3.12 eV for O, in equilibrium with elemental P.", "In that growth, with the Fermi level at the conduction-band bottom, the formation energies, in the order in which the acceptors would pin it, are −7.19 eV for the B vacancy (3−), −4.79 eV for B on P (2−), −2.58 eV for the B vacancy (2−, spin 1/2), −6.12 eV for O on B (5−), −4.81 eV for O on B (4−, spin 1/2), −2.13 eV for interstitial O (2−), −2.18 eV for O on B (3−), −1.97 eV for P on O (3−), −1.30 eV for P on O (2−, spin 1/2), −2.51 eV for the P vacancy (5−), −1.07 eV for the P vacancy (4−, spin 1/2), −0.24 eV for P on O (−), 0.48 eV for O on P (5−), 0.71 eV for O on P (7−), 0.69 eV for O on P (6−, spin 1/2), 0.71 eV for O on P (4−, spin 1/2), 0.77 eV for B on O (3−), 1.37 eV for B on O (4−, spin 1/2), 0.60 eV for B on P (−, spin 1/2), 1.59 eV for B on O (2−, spin 1/2), 2.02 eV for O on B (2−, spin 1/2), 3.15 eV for O on P (3−), 1.24 eV for interstitial O (−, spin 1/2), 7.80 eV for O on P (2−, spin 1/2), 4.46 eV for B on O (−), 7.17 eV for O on B (−) and 12.79 eV for O on P (−). Where a defect costs more at a greater charge, by these energies it never takes that charge with the Fermi level in the gap. Around the B vacancy (3−), its 4 nearest O (at first 1.46 Å away) move about 0.3 Å outwards.", "HSE06 often falls short in a gap this wide. DD-RSH-CAM, a hybrid whose exact exchange follows the crystal's screening in r²SCAN, puts the band edges 12.4 eV apart, by our DFT code and without spin–orbit coupling. In oxides that is often 0.5 eV or more too wide. With its edges in place of HSE06's, the same defects would give a p-type limit of 3.38 eV and an n-type limit of 3.28 eV. That can't be trusted across so large a difference, but the limits from HSE06 are probably too hopeful.", "P on O (7+) and P on O (6+) are left out, since each doesn't hold that charge here, and takes electrons from the valence band or from distant atoms. Whether a defect holds a charge was tested only in PBEsol or r²SCAN, so a state that is left out might be held with the Fermi level between r²SCAN's band edge and HSE06's. One of the runs for O on P (3+) gave no usable energy, so a cheaper form may have been missed."]}, "run_times": {"this_property": ["Our DFT code, r²SCAN single point (6 atoms, 144 k-points): 3 s on 4 vCPUs (AMD EPYC).", "Our DFT code, HSE06 single point with band energies (6 atoms, 75 k-points, bands at 4 k-points): 16 s on 16 vCPUs (AMD EPYC).", "Our DFT code, r²SCAN single point with band energies (6 atoms, 7×7×7 k-mesh, bands at 4 k-points): 8 s on 4 vCPUs (AMD EPYC).", "Our DFT code, r²SCAN DFPT Γ-point phonons, permittivity and Born charges with their ground state (6 atoms, 144 k-points, further k-points of its own for the field's response): 12 s on 4 vCPUs (AMD EPYC).", "pydefect, finite-size charge corrections, 143 runs: 1 to 3 s each on 4 vCPUs, summing to 4.7 min.", "Our DFT code, r²SCAN DFPT permittivity and Born charges with their ground state (6 atoms, 144 k-points, further k-points of its own for the field's response): 6 s on 4 vCPUs (AMD EPYC).", "Our DFT code, RPA@r²SCAN dielectric matrix at one q-point with its ground state (6 atoms, 2×2×2 k-mesh, 566 empty bands, 150 eV screening cutoff): 4 s on 4 vCPUs (AMD EPYC).", "Our DFT code, DD-RSH-CAM single point (6 atoms, 75 k-points): 8 s on 16 vCPUs (AMD EPYC).", "Our DFT code, DD-RSH-CAM's screened stand-in single point with band energies (6 atoms, 75 k-points, bands at 4 k-points): 14 s on 16 vCPUs (AMD EPYC).", "Its runs, timed or not, include those on the perfect crystal, and any on an element, but not those behind its hull of competing phases."]}}